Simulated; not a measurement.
{"formula": "Ag5AuZn6", "space_group": "Cmmm", "property": "Bader charges", "method": {"name": "r²SCAN, with Bader's analysis of the density", "program": "our DFT code", "known_error": "In our tests on over 100 crystals, our DFT code's and VASP's mean charges of an element differed by 0.01 e in the median, and by about 0.3 e at most, in perchlorates, where our DFT code's match a calculation with all the electrons."}, "notes": ["Sites are numbered by element in the order of the structure's list, and are given only where an element's atoms differ by 0.05 e or more.", "A Bader charge is not an oxidation state: in a salt it's usually smaller, and in an alloy it also counts how the atoms share the space.", "Our own script averages the atoms' charges, and gives any maximum of the density on a bond between two like atoms of a non-metal or metalloid to those atoms.", "Electrons between the atoms, as in an electride, count as an atom's unless the density has a maximum there.", "The values leave out spin–orbit coupling."], "structure": {"cell": {"a": 4.368, "b": 13.113, "c": 6.499}, "sites": [["Ag", "2a", 0, 0, 0], ["Ag", "4i", 0, 0.3334, 0], ["Ag", "4j", 0, 0.3296, 0.5], ["Au", "2d", 0, 0, 0.5], ["Zn", "4l", 0, 0.5, 0.2545], ["Zn", "8n", 0, 0.1651, 0.2494]], "relaxed_in": "r²SCAN", "starting_structure": "a calculated one from the Alexandria database"}, "values": {"mean_charges_e": {"Ag": -0.28, "Au": -0.81, "Zn": 0.36}, "charges_of_unlike_sites_e": {"Ag1": -0.25, "Ag2": -0.31, "Ag3": -0.25}, "mean_basin_volumes_Å3": {"Ag": 17.7, "Au": 20.8, "Zn": 12.8}}, "ground_state": {"method": "r²SCAN", "program": "our DFT code", "energy_above_hull_meV_per_atom": 15, "magnetic_order": "none"}, "run_times": {"this_property": ["Our DFT code, r²SCAN single point with Bader charges (12 atoms, 480 k-points): 91 s on 4 vCPUs (Intel Xeon)."]}}